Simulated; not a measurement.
{"formula": "AuNb(PO4)2", "space_group": "C2/m", "property": "dielectric response", "method": {"name": "r²SCAN perturbation theory, at 0 K", "program": "dft"}, "notes": ["The indices and the reflectance, at normal incidence, hold well below the gap and above the vibrations, and the polarisability is by Clausius and Mossotti's relation. A single permittivity is a mean over directions, and the single index and the reflectance follow from the mean electronic permittivity. The principal indices are listed lowest first, and the birefringence is their spread.", "Tensors have x along a and y in the plane of a and b, and a Born tensor is that of the atom at its site's listed position, with a row for each direction of the field. An element's sites are numbered in the structure's order.", "The listed frequencies are harmonic, at Γ and transverse, with each degenerate set given once, and a negative one is imaginary. Stability away from Γ wasn't calculated.", "The values leave out spin–orbit coupling.", "The remaining notes are on the crystal's structure and ground state.", "In our tests on compounds of Rh, Ir, Pd, Pt or Au with oxygen or a halogen, the gap in r²SCAN was typically 30 to 50% narrower than HSE06's, which may itself be too wide.", "With spin–orbit coupling a gap in r²SCAN is usually too narrow, so it needn't be nearer the real one than the gap without."], "caution": "Some of these results are doubtful; see the notes after them.", "values": {"static_permittivity": null, "electronic_permittivity": 3.34, "ionic_permittivity": null, "refractive_index": 1.83, "principal_refractive_indices": [1.777, 1.812, 1.891], "birefringence": 0.113, "reflectance_below_the_gap": 0.086, "electronic_polarisability_Å3_per_formula_unit": 20.2, "static_permittivity_tensor": null, "electronic_permittivity_tensor": [[3.46, 0, 0.18], [0, 3.28, 0], [0.18, 0, 3.27]], "born_charges_e": [{"site": "Au", "mean": 0.82, "tensor": [[1.4, 0, 0.67], [0, 0.04, 0], [0.95, 0, 1.03]]}, {"site": "Nb", "mean": 6.96, "tensor": [[7.73, 0, 1.25], [0, 7.64, 0], [-0.61, 0, 5.52]]}, {"site": "P", "mean": 4.93, "tensor": [[5.23, 0, 0.27], [0, 5.18, 0], [0.42, 0, 4.36]]}, {"site": "O1", "mean": -2.37, "tensor": [[-4.34, 0, 1.56], [0, -1.14, 0], [1.23, 0, -1.64]]}, {"site": "O2", "mean": -1.61, "tensor": [[-1.59, 0, -0.85], [0, -0.86, 0], [-0.7, 0, -2.36]]}, {"site": "O3", "mean": -2.42, "tensor": [[-1.93, -1.41, -0.97], [-1.27, -3.51, -1.51], [-0.56, -1.01, -1.82]]}], "infrared_active_frequencies_cm-1": [70, 75, 144, 175, 222, 242, 271, 321, 368, 388, 448, 536, 595, 646, 908, 921, 1053, 1143], "permittivity_that_each_adds": null, "other_optical_frequencies_cm-1": [-42, 76, 131, 194, 275, 383, 430, 446, 545, 571, 631, 928, 935, 1101, 1235], "highest_polar_longitudinal_frequency_cm-1": 1241}, "structure": {"cell": {"a": 8.915, "b": 5.263, "c": 8.488, "beta": 103.99}, "sites": [["Au", "2a", 0, 0, 0], ["Nb", "2c", 0, 0, 0.5], ["P", "4i", 0.2963, 0, 0.2965], ["O", "4i", 0.1764, 0, 0.4017], ["O", "4i", 0.2245, 0, 0.118], ["O", "8j", 0.0998, 0.2649, 0.6534]], "relaxed_in": "r²SCAN", "starting_structure": "a calculated one from the Alexandria database"}, "ground_state": {"method": "r²SCAN", "program": "dft", "energy_above_hull_meV_per_atom": 30, "magnetic_order": "none"}, "notes_on_the_results": {"notes": ["The static permittivity is too unsure to count as a result. A vibration at Γ is imaginary, at 42i cm⁻¹, so in r²SCAN the crystal would distort, unless zero-point motion or heat holds it. The ions' response holds only at a minimum. Moving the atoms along the vibration at 42i cm⁻¹ would lower the space group to P-1. As calculated, the static permittivity would be 10.8 along b, and from 5.26 to 11.3 in the plane of a and c, with a mean of 9.14.", "The lowest optical vibration's kinetic energy is 100% O, and the highest one's 61% O and 39% P.", "By site, the lowest vibration's kinetic energy is 75% O3 and 20% O2.", "The structure's symmetry forbids piezoelectricity."], "on_the_method": {"known_error": "In our tests against measurements, in r²SCAN, electronic permittivities under 5, in transition metals' compounds, were typically 10% off (4 crystals)."}}, "run_times": {"this_property": ["r²SCAN DFPT Γ-point phonons, permittivity and Born charges with their ground state (12 atoms, 72 k-points, further k-points of its own for the field's response): 41 s on 16 vCPUs (Intel Xeon)."]}}